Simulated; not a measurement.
{"material": "amorphous Ti₉₀Ta₁₀ oxide", "family": "amorphous high-κ oxides", "design": {"base": "Ti", "second": "Ta", "second_percent": 10, "third": null, "third_percent": 0, "fourth": null, "fourth_percent": 0, "nitrogen": 0}, "nominal_atomic_percent": {"O": 67.21, "Ta": 3.28, "Ti": 29.51}, "method": "One cell of this glass, which learned potentials quenched from the melt and DFT then relaxed. One cell's values scatter about the glass's. Springs kept the hot anions from pairing. So fast a quench leaves more disorder than a real glass has, and the composition may really crystallise or unmix. VASP then calculated the cells in r²SCAN+rVV10 at one k-point, without spin. A cell counts as relaxed if no force is over 0.15 eV/Å. A learned potential proposes how the ions follow a strain or a field, and directions in which it slides are pinned. That can leave one cell's modulus a fifth too high. The moduli are Voigt's averages, an upper bound. Neighbours are counted within 1.32 times the cation's usual distance to its three nearest anions, and their means are over the cations. The mean bond length averages each kind of bond's median. The formation energy is from the elements' crystals and molecules, whose runs had their own cutoff and k-meshes, with no correction. The electrons' responses are plain r²SCAN's. The spectrum is of independent electrons on a finer mesh, with the empty bands raised by HSE06's shift. Tauc's line is fitted where α is 30,000 to 200,000 per cm, and no gap is given where it ends well below the cells' lowest transitions. The index is at 633 nm, from ε∞ in a finite field, with that spectrum's dispersion.", "check_against_measurements": {"summary": "Against measurements on dense films and bulk glasses of oxides and oxynitrides, this method's mean error, and its root-mean-square error in a change, were: density 1% low and 5% (45 cases); Young's modulus 18% low and 21% (29 cases); index 1% high and 3% (34 cases); dielectric constant κ 3% low and 37% (76 cases); Tauc gap 13% low and 23% (31 cases, and 1 with no value). Over amorphous materials of all sorts, they were 1% high and 2% for 50 bond lengths, and 1% high and 13% for 53 coordination numbers. No formation energy or thermal conductivity was compared.", "properties": {"density": {"bar": "met", "least_change_taken_as_resolved": "12%"}, "Young's modulus": {"bar": "missed, with an error in a change of 21% (23% among films), against a bar of 11% and 64% for predicting no change", "least_change_taken_as_resolved": "26%"}, "refractive index": {"bar": "missed, with an error in a change of 4.1% among films, against a bar of 3.5% and 19% for predicting no change", "least_change_taken_as_resolved": "7%"}, "dielectric constant κ": {"bar": "missed, with an error in a change of 37% (45% among films), against a bar of 15% and 90% for predicting no change", "least_change_taken_as_resolved": "57%"}, "Tauc gap": {"bar": "missed, with an error in a change of 23%, against a bar of 9% and 39% for predicting no change", "least_change_taken_as_resolved": "26%"}, "mean bond length": {"bar": "missed, with an error in a change of 2.7% among films, against a bar of 2% and 22% for predicting no change", "least_change_taken_as_resolved": "4%"}, "mean coordination number": {"bar": "missed, with an error in a change of 13% (15% among films), against a bar of 10% and 69% for predicting no change", "least_change_taken_as_resolved": "17%"}}}, "atoms_in_the_cell": {"O": 65, "Ta": 2, "Ti": 30}, "density_g_per_cm3": 4.187, "youngs_modulus_gpa": 122.04, "mean_coordination": 5.625, "mean_bond_length_angstrom": 1.944, "formation_energy_ev_per_atom": -3.272, "static_dielectric_constant": 29.377, "refractive_index": 2.392, "tauc_gap_ev": 4.036, "bulk_modulus_gpa": 104.95, "shear_modulus_gpa": 46.716, "electronic_dielectric_constant": 5.374, "hse06_gap_between_levels_at_gamma_ev": 3.958, "failures": [], "structure_from_the_learned_potential": {"cubic_cell_side_angstrom": 10.373, "positions_angstrom": {"O": [[8.19, 5.481, 8.505], [8.465, 8.557, 5.609], [0.3, 8.228, 0.551], [6.855, 4.599, 0.443], [1.031, 2.028, 6.743], [5.818, 2.25, 3.192], [2.366, 7.292, 1.686], [4.52, 9.047, 2.352], [5.518, 1.842, 6.546], [2.424, 10.31, 9.992], [10.324, 1.628, 9.207], [9.352, 0.065, 1.026], [4.207, 0.301, 8.361], [6.704, 4.529, 6.276], [1.833, 5.493, 7.963], [7.948, 2.43, 8.288], [3.661, 5.555, 3.34], [0.551, 8.882, 5.443], [5.345, 6.481, 9.232], [2.906, 3.166, 2.991], [2.34, 5.395, 5.5], [1.17, 2.162, 1.501], [4.595, 3.891, 1.36], [9.578, 0.398, 6.645], [3.327, 5.267, 10.241], [7.904, 8.197, 0.87], [5.593, 9.072, 10.047], [5.895, 9.544, 6.927], [8.776, 2.831, 5.715], [5.335, 6.781, 1.633], [0.872, 3.642, 4.771], [0.691, 6.247, 3.566], [9.085, 5.789, 1.752], [10.218, 6.884, 6.649], [8.983, 3.483, 3.29], [8.565, 2.889, 0.665], [7.133, 8.386, 3.368], [9.712, 8.399, 3.135], [3.681, 0.833, 4.157], [6.719, 4.673, 3.273], [1.839, 9.949, 2.241], [3.32, 7.827, 7.164], [4.463, 5.616, 7.085], [2.878, 10.262, 6.375], [2.819, 7.869, 4.396], [4.559, 3.811, 5.034], [8.76, 0.739, 3.688], [0.967, 1.082, 4.285], [7.973, 9.944, 8.902], [5.881, 1.443, 9.82], [3.914, 1.137, 1.564], [1.448, 4.791, 1.738], [8.693, 5.916, 4.802], [6.691, 10.329, 1.896], [5.209, 7.231, 4.743], [3.197, 3.268, 7.241], [0.254, 5.79, 10.018], [2.792, 7.946, 9.516], [5.703, 3.918, 8.624], [5.805, 10.1, 4.616], [10.231, 4.056, 7.589], [6.757, 7.221, 6.81], [0.963, 9.545, 7.852], [9.41, 7.83, 8.702], [2.942, 2.662, 9.874]], "Ta": [[1.555, 3.944, 6.646], [3.374, 6.337, 8.631]], "Ti": [[9.911, 5.895, 8.295], [6.079, 8.578, 1.402], [1.956, 8.884, 0.808], [1.884, 4.812, 3.687], [9.671, 8.691, 7.035], [0.427, 6.354, 1.316], [3.862, 1.181, 10.072], [9.978, 7.354, 4.582], [4.709, 0.36, 6.028], [8.079, 4.369, 1.864], [10.025, 1.731, 0.558], [5.204, 5.45, 0.423], [2.34, 1.175, 2.948], [4.929, 3.866, 3.324], [2.739, 3.621, 1.066], [9.712, 2.181, 4.329], [4.959, 3.562, 6.811], [6.935, 2.97, 9.604], [2.71, 9.422, 8.205], [1.091, 0.185, 5.97], [9.0, 8.978, 10.137], [5.242, 0.592, 2.948], [9.596, 2.043, 7.525], [6.525, 5.821, 7.734], [6.625, 8.421, 5.21], [8.441, 9.643, 2.71], [7.86, 4.414, 4.85], [3.747, 7.417, 2.932], [6.164, 10.147, 8.73], [3.658, 6.804, 5.642]]}}, "structure_relaxed_by_dft": {"cubic_cell_side_angstrom": 10.401, "positions_angstrom": {"O": [[8.211, 5.527, 8.497], [8.469, 8.594, 5.664], [0.291, 8.237, 0.59], [6.864, 4.602, 0.437], [1.029, 2.047, 6.745], [5.826, 2.26, 3.186], [2.387, 7.312, 1.697], [4.531, 9.066, 2.372], [5.503, 1.852, 6.548], [2.46, 10.305, 10.033], [10.355, 1.655, 9.256], [9.375, 0.05, 1.043], [4.218, 0.294, 8.39], [6.717, 4.552, 6.28], [1.846, 5.521, 7.961], [7.992, 2.455, 8.324], [3.68, 5.562, 3.318], [0.54, 8.934, 5.452], [5.358, 6.484, 9.25], [2.911, 3.178, 2.992], [2.355, 5.408, 5.493], [1.148, 2.165, 1.527], [4.607, 3.906, 1.367], [9.625, 0.411, 6.696], [3.344, 5.267, 10.26], [7.918, 8.215, 0.868], [5.571, 9.115, 10.105], [5.922, 9.587, 6.95], [8.813, 2.852, 5.728], [5.354, 6.803, 1.626], [0.874, 3.663, 4.777], [0.697, 6.251, 3.538], [9.13, 5.765, 1.751], [10.277, 6.92, 6.66], [9.002, 3.466, 3.291], [8.568, 2.879, 0.68], [7.148, 8.403, 3.387], [9.712, 8.408, 3.169], [3.687, 0.831, 4.162], [6.753, 4.684, 3.291], [1.835, 9.988, 2.244], [3.375, 7.856, 7.206], [4.463, 5.619, 7.094], [2.887, 10.277, 6.399], [2.773, 7.842, 4.417], [4.574, 3.838, 5.033], [8.816, 0.719, 3.722], [0.994, 1.101, 4.309], [7.968, 9.987, 8.981], [5.891, 1.455, 9.837], [3.929, 1.135, 1.567], [1.469, 4.808, 1.72], [8.763, 5.919, 4.823], [6.707, 10.351, 1.926], [5.172, 7.292, 4.715], [3.196, 3.271, 7.244], [0.257, 5.826, 10.027], [2.755, 7.938, 9.538], [5.735, 3.928, 8.611], [5.821, 10.135, 4.628], [10.262, 4.082, 7.596], [6.71, 7.227, 6.779], [0.987, 9.573, 7.88], [9.447, 7.883, 8.709], [2.943, 2.648, 9.905]], "Ta": [[1.562, 3.976, 6.648], [3.388, 6.348, 8.661]], "Ti": [[9.944, 5.934, 8.311], [6.096, 8.598, 1.417], [1.962, 8.889, 0.835], [1.904, 4.819, 3.69], [9.72, 8.737, 7.041], [0.441, 6.366, 1.32], [3.873, 1.165, 10.109], [10.062, 7.366, 4.6], [4.717, 0.355, 6.039], [8.096, 4.366, 1.87], [10.036, 1.728, 0.583], [5.219, 5.466, 0.43], [2.334, 1.187, 2.957], [4.959, 3.878, 3.324], [2.753, 3.63, 1.056], [9.751, 2.196, 4.344], [4.951, 3.579, 6.81], [6.942, 2.979, 9.625], [2.732, 9.433, 8.244], [1.109, 0.218, 5.999], [9.027, 8.998, 10.172], [5.246, 0.591, 2.962], [9.637, 2.075, 7.568], [6.536, 5.835, 7.741], [6.651, 8.462, 5.22], [8.47, 9.675, 2.727], [7.897, 4.43, 4.878], [3.769, 7.438, 2.982], [6.171, 10.171, 8.764], [3.681, 6.838, 5.678]]}}, "run_times": ["melt and quench on the learned potential PET-MAD-S 1.6, 5 runs (97 to 101 atoms): 3,330 to 7,803 s each on 4 vCPUs (AMD EPYC, Intel Xeon).", "r²SCAN+rVV10 relaxation in VASP, 6 runs (97 to 101 atoms): 473 to 4,375 s each on 16 vCPUs (AMD EPYC, Intel Xeon).", "r²SCAN response to a field in VASP, 4 runs (97 to 101 atoms): 1,013 to 1,618 s each on 16 vCPUs (AMD EPYC, Intel Xeon).", "r²SCAN+rVV10 force constants in VASP, 4 runs (97 to 101 atoms): 468 to 3,274 s each on 16 vCPUs (AMD EPYC, Intel Xeon).", "r²SCAN+rVV10 elastic constants in VASP, 6 runs (97 to 101 atoms): 1,169 to 4,273 s each on 16 vCPUs (AMD EPYC, Intel Xeon).", "HSE06 levels in VASP, 4 runs (97 to 101 atoms): 150 to 363 s each on 16 vCPUs (AMD EPYC, Intel Xeon).", "r²SCAN optical spectrum in VASP, 4 runs (97 to 101 atoms): 526 to 618 s each on 16 vCPUs (AMD EPYC, Intel Xeon).", "melt and quench on the learned potential PET-MAD-S 1.6 (with VASP's single points, to correct its pressure) (97 atoms): 6,139 s on 4 vCPUs (AMD EPYC)."]}